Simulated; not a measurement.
{"formula": "BaIrAgIn2", "space_group": "P4/mmm", "property": "electric field gradients and quadrupole couplings", "method": {"name": "r²SCAN", "program": "dft", "known_error": "These runs use's own PAW data, which differ from the ground state's."}, "notes": ["The gradients are for atoms at rest. Vzz is the tensor's principal value of largest size. A coupling is the size of eQVzz/h, for the isotope's tabulated quadrupole moment Q (Stone, IAEA, INDC(NDS)-0833, 2021).", "Spin–orbit coupling is left out, which can move the gradients at and beside Ir and In. In our tests it moved some heavy elements' by next to nothing, and Bi's in Bi₂Se₃ by over half."], "caution": "Some of these results are doubtful; see the notes after them.", "structure": {"cell": {"a": 5.091, "c": 5.424}, "sites": [["Ba", "1a", 0, 0, 0], ["Ir", "1d", 0.5, 0.5, 0.5], ["Ag", "1c", 0.5, 0.5, 0], ["In", "2e", 0, 0.5, 0.5]], "relaxed_in": "r²SCAN", "starting_structure": "a calculated one from the Alexandria database"}, "values": {"sites": {"Ba": {"Vzz_1e21_V_per_m2": 2.54, "asymmetry": 0.0, "isotope": "137Ba", "quadrupole_coupling_size_MHz": 14.5, "highest_NQR_line_MHz": 7.26}, "Ir": {"Vzz_1e21_V_per_m2": -3.1, "asymmetry": 0.0, "Vzz_axis": "along c (towards a neighbouring Ag)", "isotope": "191Ir", "quadrupole_coupling_size_MHz": 61.2, "highest_NQR_line_MHz": 30.6}, "Ag": {"Vzz_1e21_V_per_m2": -21.5, "asymmetry": 0.0}, "In": {"Vzz_1e21_V_per_m2": -37.3, "asymmetry": 0.14, "isotope": "115In", "quadrupole_coupling_size_MHz": 697, "highest_NQR_line_MHz": 116}}}, "ground_state": {"method": "r²SCAN", "program": "dft", "energy_above_hull_meV_per_atom": 102, "magnetic_order": "none"}, "notes_on_the_results": {"notes": ["At Ir, a coarser mesh of k-points changes the gradient by 14%.", "By Löwdin's projections in the DFT code, Ir's d orbitals hold 8.21 electrons, and dxy + dx²−y² − (dxz + dyz)/2 − dz² is −0.18, with z along the axis of Vzz. These counts move charge from anions to cations, so they compare only between sites with like neighbours, and to about 0.03 electron. A positive imbalance makes Vzz more positive, but uneven p orbitals, which aren't counted, often outweigh it.", "The gradient at Ir is less sure than the known error says.", "At Ba, Ag and In, a coarser mesh of k-points may change the gradient by up to a quarter, or by 0.04 × 10²¹ V/m² where it is small."]}, "run_times": {"this_property": ["r²SCAN single point with electric field gradients (5 atoms, 2,816 k-points): 61 s on 4 vCPUs (Intel Xeon).", "r²SCAN single point with electric field gradients on a coarser k-mesh as a check (5 atoms, 1,296 k-points): 27 s on 4 vCPUs (Intel Xeon).", "r²SCAN single point (5 atoms, 588 k-points): 16 s on 4 vCPUs (Intel Xeon).", "Together these used 6.9 vCPU-minutes."]}}